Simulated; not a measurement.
{"formula": "Sr2Pd3Zn5", "space_group": "Ibam", "property": "electric field gradients and quadrupole couplings", "method": {"name": "r²SCAN", "program": "our DFT code", "known_error": "In our tests on 74 crystals, 83 quadrupole couplings of various elements lay typically 10% from the measured ones, and within 25% four times in five, though small ones can be far off."}, "notes": ["The gradients are for atoms at rest. Vzz is the tensor's principal value of largest size. A coupling is the size of eQVzz/h, for the isotope's tabulated quadrupole moment Q (Stone, IAEA, INDC(NDS)-0833, 2021). A site's number counts its element's sites in the structure's order."], "caution": "Some of these results are doubtful; see the notes after them.", "values": {"sites": {"Sr": {"Vzz_1e21_V_per_m2": 1.37, "asymmetry": 0.43, "isotope": "87Sr", "quadrupole_coupling_size_MHz": 10.1, "highest_NQR_line_MHz": 1.66}, "Pd1": {"Vzz_1e21_V_per_m2": 7.64, "asymmetry": 0.46, "isotope": "105Pd", "quadrupole_coupling_size_MHz": 122, "highest_NQR_line_MHz": 35.2}, "Pd2": {"Vzz_1e21_V_per_m2": -4.05, "asymmetry": 0.08, "isotope": "105Pd", "quadrupole_coupling_size_MHz": 64.6, "highest_NQR_line_MHz": 19.4}, "Zn1": {"Vzz_1e21_V_per_m2": 1.33, "asymmetry": 0.29, "Vzz_axis": "along a", "isotope": "67Zn", "quadrupole_coupling_size_MHz": 3.91, "highest_NQR_line_MHz": 1.15}, "Zn2": {"Vzz_1e21_V_per_m2": 3.16, "asymmetry": 0.06, "Vzz_axis": "at 72° to its shortest bond (to Pd)", "isotope": "67Zn", "quadrupole_coupling_size_MHz": 9.31, "highest_NQR_line_MHz": 2.79}, "Zn3": {"Vzz_1e21_V_per_m2": -4.02, "asymmetry": 0.19, "Vzz_axis": "at 23° to its shortest bond (to Pd)", "isotope": "67Zn", "quadrupole_coupling_size_MHz": 11.9, "highest_NQR_line_MHz": 3.54}}}, "structure": {"cell": {"a": 10.259, "b": 12.398, "c": 6.25}, "sites": [["Sr", "8j", 0.2436, 0.124, 0], ["Pd", "4a", 0, 0, 0.25], ["Pd", "8j", 0.129, 0.3772, 0], ["Zn", "4b", 0.5, 0, 0.25], ["Zn", "8g", 0, 0.2545, 0.25], ["Zn", "8j", 0.124, 0.875, 0]], "relaxed_in": "r²SCAN", "starting_structure": "a calculated one from the Alexandria database"}, "ground_state": {"method": "r²SCAN", "program": "our DFT code", "energy_above_hull_meV_per_atom": 39, "magnetic_order": "none"}, "notes_on_the_results": {"notes": ["At Zn1, a coarser mesh of k-points changes the gradient by 10%.", "The gradient at Pd1 and Pd2 is what is left of large parts that cancel. In our repeats of gradients over 0.3 × 10²¹ V/m² that passed our other checks, our DFT code's and VASP's sizes differed by over a quarter at 3 of 36 sites of Pd and 12 of 55 of Pt.", "At Sr, Pd1 and Pd2, a coarser mesh of k-points may change the gradient by up to a quarter, or by 0.04 × 10²¹ V/m² where it is small."]}, "run_times": {"this_property": ["Our DFT code, r²SCAN single point with electric field gradients, 2 runs (20 atoms): 21 s (256 k-points) and 44 s (540 k-points) on 16 vCPUs (Intel Xeon)."]}}